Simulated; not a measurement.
{"formula": "NpO(SO4)", "space_group": "C2/c", "property": "electric field gradients and quadrupole couplings", "method": {"name": "r²SCAN+U (U = 1 eV on Np)", "program": "dft", "known_error": "In our tests on 74 crystals, none a known magnet or with a U, 83 quadrupole couplings lay typically 10% from the measured ones, but small ones can be far off, and in four salts with nearly degenerate d orbitals Fe's Mössbauer splittings were mostly 1.6 to 3 times too large."}, "notes": ["The gradients are for atoms at rest. Vzz is the tensor's principal value of largest size. A coupling is the size of eQVzz/h, for the isotope's tabulated quadrupole moment Q (Stone, IAEA, INDC(NDS)-0833, 2021). A site's number counts its element's sites in the structure's order.", "Spin–orbit coupling is left out, which can move the gradients at and beside Np. In our tests it moved some heavy elements' by next to nothing, and Bi's in Bi₂Se₃ by over half.", "The gradients are those of the magnetic state, whose order, uneven filling of the orbitals or slight distortion can give a site a gradient or an asymmetry that the structure's symmetry forbids. Where it makes a site's atoms differ, the largest is given. An NQR line leaves out the hyperfine field of that order, which would split it.", "The remaining notes are on the crystal's structure and ground state.", "The ground state's moments on neptunium are the spins alone, without the orbital moments that spin–orbit coupling brings. The real moments on neptunium, and their order, may be quite different, or they may vanish.", "With spin–orbit coupling a gap in r²SCAN+U is usually too narrow, so it needn't be nearer the real one than the gap without.", "r²SCAN+U can choose the wrong magnetic order, or give one to a crystal that really has none."], "caution": "Some of these results are doubtful; see the notes after them.", "structure": {"cell": {"a": 8.181, "b": 7.889, "c": 8.018, "beta": 119.94}, "sites": [["Np", "4a", 0, 0, 0], ["S", "4e", 0, 0.3881, 0.25], ["O", "4e", 0, 0.9301, 0.25], ["O", "8f", -0.0043, 0.2808, 0.0962], ["O", "8f", 0.1687, 0.4966, 0.3327]], "relaxed_in": "r²SCAN+U (U = 1 eV on Np)", "starting_structure": "a guess, made by putting other elements into another crystal's structure, and relaxing or resizing it with learned potentials"}, "values": {"sites": {"Np": {"Vzz_1e21_V_per_m2": null}, "S": {"Vzz_1e21_V_per_m2": 0.75, "asymmetry": 0.96, "isotope": "33S", "quadrupole_coupling_size_MHz": 1.26, "highest_NQR_line_MHz": 0.722}, "O1": {"Vzz_1e21_V_per_m2": 2.56, "asymmetry": 0.23, "Vzz_axis": "along c", "isotope": "17O", "quadrupole_coupling_size_MHz": 1.58, "highest_NQR_line_MHz": 0.47}, "O2": {"Vzz_1e21_V_per_m2": 14.0, "asymmetry": 0.02, "Vzz_axis": "towards a neighbouring S", "isotope": "17O", "quadrupole_coupling_size_MHz": 8.64, "highest_NQR_line_MHz": 2.59}, "O3": {"Vzz_1e21_V_per_m2": 14.0, "asymmetry": 0.11, "Vzz_axis": "towards a neighbouring S", "isotope": "17O", "quadrupole_coupling_size_MHz": 8.68, "highest_NQR_line_MHz": 2.6}}}, "ground_state": {"method": "r²SCAN+U", "program": "dft", "energy_above_hull_meV_per_atom": 0, "magnetic_order": "antiferromagnetic"}, "notes_on_the_results": {"notes": ["In 10²¹ V/m², Vzz comes out as −42.6 (asymmetry 0.34) at Np. That isn't given as a value, since the f shell may be partly filled, and this calculation can't be relied on for which of its orbitals are filled.", "By Löwdin's projections, O1's p orbital along the axis of Vzz holds 1.49 electrons, and the two across it 1.64 each on average; O2's p orbital along the axis of Vzz holds 1.43 electrons, and the two across it 1.78 each on average; O3's p orbital along the axis of Vzz holds 1.43 electrons, and the two across it 1.77 each on average. These counts move charge from anions to cations, so they compare only between sites with like neighbours, and to about 0.03 electron. In our tests such counts followed large changes of a gradient, but not always those of about 10%.", "Where the asymmetry is near 1, Vzz's sign and axis say little.", "The remaining notes are on the crystal's structure and ground state.", "Learned potentials relaxed some other structures of this formula and put them higher, and DFT didn't calculate them, so one may still be lower.", "The electrons with a U may settle in several states, and this is the lowest that a search found in this cell."]}, "run_times": {"this_property": ["r²SCAN+U single point with electric field gradients (14 atoms, 180 k-points, spin-polarised): 63 s on 16 vCPUs (Intel Xeon).", "r²SCAN+U single point (14 atoms, 180 k-points, spin-polarised): 58 s on 16 vCPUs (Intel Xeon).", "Together these used 32 vCPU-minutes."]}}